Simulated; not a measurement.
{"fragment": "cyclo[C(CH)CHCHCHCH]", "formula": "C6H5", "face": "δ-Ni₂Si(100)", "about": "Part of a network of reactions for the thermal atomic layer deposition of Ni2Si on itself. The slab was cut from the crystal at rev-vdW-DF2's lattice (a = 5.016, b = 3.715, c = 7.040 Å), and is 6.9 Å thick, with its lowest 44% of atoms held and Ni outermost. In rev-vdW-DF2 it had the lowest surface energy, by only 1 to 3%, of 57 endings of 9 low-index faces that aren't polar, each in its smallest cell, at chemical potentials midway between those of the film's equilibria with its two neighbouring solids. In rev-vdW-DF2's tests of this slab with Cl, CO and an adatom, a finer k-mesh than the energies' moved an energy of adsorption by up to 0.007 eV (0.5%), a wider cell (where the site was the same) by 0.009 eV (0.7%), and more held layers by 0.07 eV (5.0%), where the percentages are of those energies' mean size. The film is taken to be this form of the crystal, though it may grow in another, or be amorphous.", "method": "Plane-wave PAW DFT. rev-vdW-DF2 made the structures and vibrations, from starts that learned potentials proposed, and r²SCAN+rVV10, optB88-vdW and RPBE are single points on those structures. optB88-vdW is close kin to rev-vdW-DF2, so their agreement shows little, and RPBE has no dispersion, so it binds large fragments too weakly. A star marks what is adsorbed. Each fragment is alone in its cell on a clean face, where a film that grows is crowded and rough. Energies are electronic, with no zero-point energy unless they say so. The slab is Ni48Si24, with its lowest 32 atoms held, in a cell of 1.05 nm² by 22.5 Å, with a dipole correction. Its k-mesh is 2×2 shifted for structures and 3×3 for energies, which are extrapolated from a Gaussian smearing of 0.2 eV. Each energy had a search for lower electronic states. rev-vdW-DF2's also tested for a magnet, and the other methods have spin only where it found one. Free molecules and solids were relaxed in rev-vdW-DF2 too, in cells and meshes of their own, and each method has one cutoff for them and the slab. Atoms count as bonded within 1.22 times the sum of their covalent radii plus 0.1 Å, and hollows of different stacking aren't told apart. Wavenumbers are with the slab held still, so by the reduced mass the stretch of a bond to one of its atoms is too low, by up to about half where that atom is much the lighter.", "search": "The learned potential PET-MAD relaxed 112 starts, which were made by docking it at random sites. It then tried 96 changes to the lowest. Another learned potential relaxed 144 more starts. DFT relaxed 5 of the proposed structures.", "known_errors": ["Against 9 binding energies of H, O and small molecules on Ru, Rh and Ir, derived from measurements, the mean absolute error was 0.33 eV (29% of the mean size) in rev-vdW-DF2, 0.49 (43%) in r²SCAN+rVV10, 0.33 (29%) in optB88-vdW and 0.29 (25%) in RPBE. In rev-vdW-DF2, all of them were too strong. RPBE's error is mostly that of NH₃ and two alkanes, which it binds too weakly or not at all. In rev-vdW-DF2, 7 differences between them of over 0.2 eV (0.61 on average) were 25% off, and 100% had the right sign. So rev-vdW-DF2 missed our pass mark (0.2 eV and 25%, with differences under 50% off and 85% right in sign). Trends between faces are barely tested. No measured case had a halogen, a precursor or a large ligand, or was on Mo or a compound.", "A random 75 early fragments were searched again, about three times as hard and from another seed. In rev-vdW-DF2 that found a state over 0.1 eV lower (3% of a mean formation energy) in 6 of them, by at most 0.8 eV. The larger ones among them had had about 50 to 65 starts on PET-MAD, where later ones have 112."], "first_starts_that_became_something_else_on_PET-MAD": {"cyclo[C(CH)CHCCHCH]* + H*": 2, "cyclo[C(C)CHCHCHCH]* + H*": 1}, "formation_energy_eV": {"reaction": "6 CH4(g) → cyclo[C(CH)CHCHCHCH]* + 9.5 H2(g)", "rev-vdW-DF2": 6.05, "r²SCAN+rVV10": 6.72, "optB88-vdW": 6.1, "RPBE": 7.95, "range": "1.90 eV, 28% of their mean size (0.67 eV without RPBE)", "signs": "agree"}, "in_rev-vdW-DF2": {"bonded": "C to 1 Ni and 1 Si; C to 1 Ni (×3)", "bonds_to_the_slab_Å": {"C1–Si(s)": [1.88], "C1–Ni(s)": [2.01], "C3–Ni(s)": [2.07], "C4–Ni(s)": [2.07], "C6–Ni(s)": [2.14]}, "own_bonds_Å": {"C1–C3": 1.43, "C3–C4": 1.49, "C4–C6": 1.43, "C6–C8": 1.43, "C3–C10": 1.44, "C8–C10": 1.4}, "bader_charge_e": -0.97, "bader_charges_e": {"C1": -0.8, "C3": -0.08, "C4": -0.14, "C6": -0.11, "C8": -0.02, "C10": -0.08}, "work_function_eV": {"clean": 4.95, "with_it": 4.47}, "d_band_centre_of_the_bonded_atoms_when_clean_eV": -1.33, "largest_move_of_a_slab_atom_Å": 0.32, "wavenumbers_cm-1": "75 128 158 215 283 335 444 551 590 647 661 721 746 750 795 837 856 903 1001 1036 1044 1087 1193 1254 1269 1339 1393 1402 3020 3057 3095 3109 3130", "poses_and_their_eV_above_it_on_the_structures_mesh": [["C to 1 Ni and 1 Si; C to 1 Ni (×3)", 0.0], ["C to 1 Ni and 1 Si; C to 1 Ni (×5)", 0.09], ["C to 2 Ni; C to 1 Ni (×3)", 0.36], ["C to 2 Ni and 1 Si; C to 1 Ni (×4)", 0.42]], "structure_Å": "C1 0.00 0.00 1.15; H2 0.68 -0.66 1.69; C3 -0.23 1.32 1.66; C4 -1.47 2.14 1.60; H5 -2.43 1.63 1.74; C6 -1.16 3.41 2.19; H7 -1.90 4.12 2.56; C8 0.21 3.40 2.57; H9 0.75 4.25 3.00; C10 0.77 2.14 2.30; H11 1.78 1.82 2.56; Si(s) -0.57 -0.52 -0.57; Ni(s) 1.08 1.29 0.05; Ni(s) -1.55 3.56 0.10"}, "run_times": ["a search for a fragment's poses with the learned potential PET-MAD (83 atoms): 765 s on 16 vCPUs (Intel Xeon).", "relaxations with a learned potential, and not DFT (83 atoms): 30 s on one shared H100.", "rev-vdW-DF2 relaxation of a slab, 6 runs (72 to 83 atoms): 23 to 155 s each on 16 vCPUs (AMD EPYC, Intel Xeon).", "rev-vdW-DF2 single point on a slab, with a search for lower electronic states, 4 runs (72 to 83 atoms): 21 to 325 s each on 16 vCPUs (AMD EPYC, Intel Xeon).", "r²SCAN+rVV10 single point on a slab, with a search for lower electronic states, 2 runs (72 to 83 atoms): 89 to 106 s each on 16 vCPUs (AMD EPYC).", "optB88-vdW single point on a slab, with a search for lower electronic states, 2 runs (72 to 83 atoms): 32 to 66 s each on 16 vCPUs (AMD EPYC, Intel Xeon).", "RPBE single point on a slab, with a search for lower electronic states, 2 runs (72 to 83 atoms): 26 to 51 s each on 16 vCPUs (AMD EPYC, Intel Xeon).", "rev-vdW-DF2 force constants of an adsorbate by finite differences in the DFT code, 2 runs (83 atoms): 346 to 454 s each on 16 vCPUs (AMD EPYC)."]}